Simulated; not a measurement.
{"formula": "Ba8RhPtAg2", "space_group": "P2/m", "property": "relaxed structure and formation energy", "method": {"name": "r²SCAN", "program": "our DFT code", "known_error": "On alloys and other crystals with few anions or none in our tests, it missed measured formation enthalpies by 0.05 eV per atom and volumes by 1.5% on average. Its competing phases and elements may have used any of our builds. Put on one zero, their energies agreed within 0.13 meV per atom in nine of ten, but about one magnetic run in fifty ended in another state."}, "notes": ["A learned potential took the relaxation's first steps, and DFT finished it. No distortion of lower symmetry was looked for, except any that an order of spins or orbitals brings, so the crystal may be unstable against one.", "The values with spin–orbit coupling rest on a further run, with no atom moved. All the others leave it out. In our tests on six compounds, our DFT code and VASP differed by 0.01 eV per atom on average in the coupling's effect on the formation energy.", "The hull is built from a list of measured and predicted phases of these elements, in the same method. Most of those were relaxed by a learned potential and then loosely by DFT, which in a few left the potential's cell as it was.", "In our tests the cohesive energies of 22 transition metals missed by 0.4 eV per atom on average, and a compound carries its elements' errors in proportion.", "The states at the Fermi level are averaged over about 0.1 eV.", "A label such as Ba1 counts that element's sites, in the structure's order.", "The formation energy is relative to bcc Ba, fcc Rh, fcc Pt and fcc Ag.", "Our list of phases has no other structure of this formula, so none was compared."], "values": {"formation_energy_eV_per_atom": -0.327, "energy_above_hull_meV_per_atom": 29, "cohesive_energy_eV_per_atom": 3.09, "band_gap_eV": 0.0, "states_at_fermi_level_per_eV_per_atom": 0.47, "unenhanced_sommerfeld_coefficient_mJ_per_K2_per_mol_of_atoms": 1.11, "density_g_per_cm3": 4.76, "volume_Å3_per_atom": 46.91, "magnetic_order": "none", "formation_energy_with_spin_orbit_eV_per_atom": -0.314, "band_gap_with_spin_orbit_eV": 0.0, "states_at_fermi_level_with_spin_orbit_per_eV_per_atom": 0.48, "dimensions_of_bonding": 3, "is_polar": false, "nearest_neighbours_Å": {"Ba–Rh": 3.03, "Ba–Pt": 3.12, "Ba–Ag": 3.34}, "neighbours": {"Ba1": "1 Rh at 3.03 Å and 2 Ag at 3.35 Å", "Ba2": "1 Pt at 3.12 Å and 2 Ag at 3.34 Å", "Ba3": "1 Rh at 3.11 Å, 1 Pt at 3.18 Å and 1 Ag at 3.41 Å", "Rh": "6 Ba (2 at 3.03 and 4 at 3.11 Å) [octahedron, angles 84 to 96°]", "Pt": "6 Ba (2 at 3.12 and 4 at 3.18 Å) [octahedron, angles 82 to 98°]", "Ag": "6 Ba (2 at 3.34, 2 at 3.35 and 2 at 3.41 Å) [octahedron]"}, "lowest_mixture_of_other_formulas": [{"formula": "BaAg", "space_group": "Pnma", "share_of_atoms": 0.333, "formation_energy_eV_per_atom": -0.267, "structure_is_from": "the Materials Project"}, {"formula": "Ba3Pt", "space_group": "R-3", "share_of_atoms": 0.333, "formation_energy_eV_per_atom": -0.579, "structure_is_from": "our own calculations"}, {"formula": "Ba3Rh", "space_group": "C2/m", "share_of_atoms": 0.333, "formation_energy_eV_per_atom": -0.224, "structure_is_by_analogy": true}], "energy_above_that_mixture_meV_per_atom": 29}, "structure": {"cell": {"a": 7.673, "b": 9.441, "c": 7.771, "beta": 90.53}, "sites": [["Ba", "2m", 0.26, 0, 0.2964], ["Ba", "2n", 0.2688, 0.5, 0.3036], ["Ba", "4o", 0.2054, 0.2451, 0.8267], ["Rh", "1a", 0, 0, 0], ["Pt", "1b", 0, 0.5, 0], ["Ag", "2l", 0.5, 0.2464, 0.5]], "relaxed_in": "r²SCAN", "before_relaxation": {"source": "a calculated one from the Alexandria database", "space_group": "P2/m", "cell": {"a": 7.66, "b": 9.446, "c": 7.867, "beta": 90.47}, "sites": [["Ba", "2m", 0.2444, 0, 0.3122], ["Ba", "2n", 0.2534, 0.5, 0.3171], ["Ba", "4o", 0.2203, 0.2458, 0.8393], ["Rh", "1a", 0, 0, 0], ["Pt", "1b", 0, 0.5, 0], ["Ag", "2l", 0.5, 0.2466, 0.5]]}}, "notes_on_the_results": {"notes": ["No lower state came from starting with parallel spins."]}, "run_times": {"relaxation_and_ground_state": ["The learned potential PET-MAD, first guess at the structure, which DFT may not use (12 atoms): 13 s on 4 vCPUs (AMD EPYC).", "Our DFT code, r²SCAN single point, 2 runs (12 atoms): 24 s (72 k-points, light settings) and 78 s (3×3×3 k-mesh, spin-polarised) on 4 vCPUs (AMD EPYC).", "Our DFT code, r²SCAN single point, 2 runs (12 atoms, 72 k-points, spin-polarised, light settings): 15 to 31 s each on 16 vCPUs (AMD EPYC).", "Our DFT code, r²SCAN relaxation, 2 runs (12 atoms): 21 s (160 k-points, 2 steps) and 45 s (72 k-points, 9 steps) on 16 vCPUs (AMD EPYC).", "Our DFT code, r²SCAN single point with band energies (12 atoms, 90 k-points, bands at 138 k-points): 32 s on 16 vCPUs (AMD EPYC).", "Our DFT code, r²SCAN single point with density of states (12 atoms, 45 k-points, 360-point k-mesh for the density of states): 17 s on 16 vCPUs (AMD EPYC).", "Our DFT code, r²SCAN+SOC single point with density of states (12 atoms, 45 k-points, 360-point k-mesh for the density of states): 1.8 min on 16 vCPUs (AMD EPYC).", "Together these used 79 vCPU-minutes."]}}